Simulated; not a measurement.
{"material": "amorphous Ga₉Se₈₂S₉", "nominal_atomic_percent": {"Ga": 9.0, "S": 9.0, "Se": 82.0}, "how_its_cells_were_made": "A learned potential (a NEP) cooled 6 melts of about 100 atoms (starting temperature 1200 K) at 0.7 K/ps, under 0.3 GPa, and another, PET-MAD, annealed them. VASP, in r²SCAN+rVV10 without spin, then relaxed each glass's atoms and volume at 0 K. The melts were cooled under a load, which was chosen to bring six trial glasses near their measured densities. So fast a quench leaves more disorder than a real glass has, and the composition may really crystallise or unmix.", "cell": "Number 3 of 6. One cell's values scatter about the glass's.", "atoms_in_the_cell": {"Ga": 8, "S": 9, "Se": 80}, "structure": {"method": "A learned potential's quench, last relaxed in r²SCAN+rVV10 by our DFT code.", "cubic_cell_side_angstrom": 14.231, "positions_angstrom": {"Ga": [[1.91, 0.92, 11.15], [14.21, 1.45, 8.26], [11.57, 3.7, 8.57], [0.83, 0.12, 4.85], [11.84, 1.79, 5.14], [12.74, 13.78, 11.04], [10.84, 14.11, 7.83], [2.17, 12.57, 8.7]], "S": [[3.38, 4.46, 7.96], [1.87, 11.72, 6.62], [4.79, 12.27, 2.06], [14.01, 8.91, 6.04], [0.86, 7.84, 11.91], [11.93, 4.87, 6.66], [6.44, 4.31, 12.07], [12.98, 13.78, 8.73], [2.08, 0.65, 8.83]], "Se": [[10.07, 11.68, 10.61], [11.37, 3.66, 11.99], [12.45, 8.32, 4.56], [3.18, 4.41, 5.76], [7.31, 4.53, 8.31], [9.31, 6.2, 13.39], [6.9, 3.16, 10.38], [2.28, 5.15, 0.12], [2.74, 11.98, 2.79], [10.51, 13.64, 11.84], [5.05, 7.19, 13.56], [6.4, 11.34, 6.24], [11.4, 1.93, 1.02], [13.67, 5.79, 2.43], [9.35, 12.32, 8.46], [6.85, 1.26, 0.53], [3.23, 0.36, 4.99], [9.9, 8.16, 8.97], [8.21, 4.11, 13.77], [2.74, 7.96, 4.45], [11.18, 10.26, 4.3], [10.73, 11.83, 0.91], [14.19, 0.72, 12.45], [14.15, 2.14, 5.93], [13.21, 8.91, 8.05], [6.09, 9.12, 7.06], [11.11, 10.04, 13.63], [6.44, 6.39, 1.06], [6.64, 9.52, 10.25], [12.24, 11.6, 2.67], [5.2, 5.47, 2.84], [4.64, 6.18, 8.53], [12.4, 7.04, 0.92], [14.15, 12.37, 5.77], [5.94, 10.43, 2.54], [3.15, 2.19, 3.52], [3.38, 13.43, 12.1], [1.47, 4.38, 12.25], [8.44, 2.62, 2.95], [7.88, 7.53, 10.04], [9.24, 8.91, 6.84], [13.8, 3.39, 9.5], [6.24, 2.75, 7.25], [1.58, 6.07, 5.32], [6.91, 1.33, 4.14], [6.76, 13.58, 13.31], [5.72, 6.89, 4.65], [10.94, 13.88, 5.44], [13.72, 6.63, 8.79], [9.46, 7.15, 5.29], [7.62, 5.73, 5.49], [13.0, 2.04, 2.8], [13.17, 6.9, 10.99], [7.89, 1.32, 6.29], [3.02, 1.28, 1.33], [9.67, 0.77, 1.99], [10.0, 1.91, 8.7], [9.51, 2.43, 12.56], [0.82, 9.06, 1.63], [1.72, 11.08, 0.85], [4.58, 12.0, 9.08], [5.76, 13.92, 9.36], [13.28, 10.3, 12.9], [4.92, 9.52, 13.55], [0.17, 0.16, 2.49], [0.64, 4.03, 1.39], [3.1, 3.06, 11.25], [10.09, 6.74, 1.28], [5.34, 0.41, 11.71], [2.85, 7.79, 8.75], [10.64, 3.83, 5.18], [7.48, 11.07, 4.2], [10.58, 5.12, 10.33], [2.46, 6.66, 11.1], [4.78, 2.39, 0.26], [2.7, 7.73, 2.1], [13.24, 11.29, 10.68], [3.71, 9.42, 7.2], [6.93, 10.2, 12.49], [1.43, 11.43, 10.72]]}}, "density": {"method": "The volume that VASP's r²SCAN+rVV10 gave after the learned potential's quench.", "known_error": "It was about 4% under the measured density in 32 chalcogenide glasses and films.", "g_per_cm3": 4.13}, "thermal_conductivity": {"method": "Calculated by the harmonic theory of Allen and Feldman, in r²SCAN+rVV10 without spin, by our plane-wave PAW DFT code. That relaxed the cell's atoms again at its volume, to 0.003 eV/Å, and found its force constants by perturbation theory, at 420 eV and Γ. They were interpolated to 4×4×4 wavevectors, with the long-ranged forces of the Born charges. A mode's diffusivity sums its couplings to the others by the heat flux, and we gave that sum's delta function a Gaussian's standard deviation of 0.38 meV, which is four spacings of the lower half of the modes. The modes have Bose–Einstein statistics, and the structure is frozen at every temperature. Anharmonicity, the long free paths of sound waves, any electrons' heat and a film's interfaces are left out.", "known_error": "It usually reads low, and it failed its check on changes. For about 35 chalcogenide glasses and films at room temperature, it gave a median of about 0.75 of the measured value, and 0.6 to 1.15 for eight in ten. Most bulk selenides read about 0.7, as did Ge₂Sb₂Te₅, the best-measured film, while one laboratory's films and two Te-rich glasses mostly read high. It followed the changes among bulk Ge–Ga–Se glasses, but among like tellurides it did worse than assuming none. Other temperatures are unchecked, and many such glasses soften or crystallise below 600 K.", "at_300_k_w_per_m_k": 0.137, "along_x_y_and_z_at_300_k_w_per_m_k": [0.121, 0.102, 0.187], "by_temperature_w_per_m_k": {"100 K": 0.125, "150 K": 0.132, "200 K": 0.134, "250 K": 0.136, "300 K": 0.137, "400 K": 0.138, "500 K": 0.138, "600 K": 0.138}}, "dielectric_response": {"method": "Perturbation theory in r²SCAN+rVV10 by our DFT code, on one shifted k-point, with the ions' part from the harmonic modes at Γ. One soft mode can dominate that part in a cell.", "known_error": "These weren't checked against measurements, and defect levels in a quenched cell's gap can inflate them. In 99 chalcogenide cells the electronic constant was a median 6% above that of a method in VASP, and the static one 9%. In this cell, the program warned that the k-points may be too few for this response.", "electronic_dielectric_constant": 8.17, "static_dielectric_constant": 11.6, "mean_born_charges_e": {"Ga": 2.35, "S": -0.8, "Se": -0.15}}, "run_times": ["r²SCAN+rVV10 relaxation, perturbation theory with a field and Allen–Feldman sums in our DFT code (97 atoms): 4,220 s on 16 vCPUs (AMD EPYC)."]}